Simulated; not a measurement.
{"formula": "BaNi3(CO3)4", "space_group": "R32", "property": "magnetic ground state among collinear orders", "method": {"name": "r²SCAN+U (U = 2.4 eV on Ni)", "program": "dft", "known_error": "On oxides and halides with a U in our tests, it told rightly whether a magnet has a net moment or is an antiferromagnet in 158 of 184, missed measured ordered moments by 0.3 μB on average, and gave an order to 10 of 11 that really have none. Its competing phases and elements may have used one too. Put on one zero, their energies agreed within 0.13 meV per atom in nine of ten, but about one magnetic run in fifty ended in another state."}, "notes": ["The moments are spins alone, and a site's is that within a sphere whose radius is about 0.4 of its atom's shortest bond.", "In our tests on oxides of divalent Mn or Ni, the gap in r²SCAN with a U was mostly too narrow, by up to 1.8 eV."], "caution": "Some of these results are doubtful; see the notes after them.", "structure": {"cell": {"a": 9.6, "c": 8.046}, "sites": [["Ba", "3a", 0, 0, 0], ["Ni", "9d", 0.5484, 0, 0], ["C", "3b", 0, 0, 0.5], ["C", "9e", 0.4496, 0, 0.5], ["O", "9e", 0.5863, 0, 0.5], ["O", "9e", 0.8652, 0, 0.5], ["O", "18f", 0.0115, 0.2146, 0.2013]], "relaxed_in": "r²SCAN+U (U = 2.4 eV on Ni)", "starting_structure": "a calculated one from the Alexandria database"}, "values": {"magnetic_order": "antiferromagnetic", "kind_of_order_is_decided_in_this_method": true, "net_moment_μB_per_formula_unit": 0.0, "site_moments_μB": {"Ni": [1.73, -1.73]}, "list_of_orders": [{"order": "the ground state's order (spins opposed in all of the Ni–Ni pairs at 3.33 Å and all at 4.47 Å)", "energy_meV_per_magnetic_atom": -1.6}, {"order": "spins opposed in all of the Ni–Ni pairs at 3.33 Å and 1/3 at 4.47 Å", "energy_meV_per_magnetic_atom": -0.8}, {"order": "spins opposed in 2/3 of the Ni–Ni pairs at 3.33 Å and 2/3 at 4.47 Å", "energy_meV_per_magnetic_atom": -0.5}, {"order": "spins opposed in 1/3 of the Ni–Ni pairs at 3.33 Å and 1/3 at 4.47 Å", "energy_meV_per_magnetic_atom": -0.3}, {"order": "parallel spins", "energy_meV_per_magnetic_atom": 0}]}, "ground_state": {"method": "r²SCAN+U", "program": "dft", "energy_above_hull_meV_per_atom": 66}, "notes_on_the_results": {"notes": ["By their coarse meshes of k-points, the list's energies can be several meV off.", "Spins are opposed in all of the Ni–Ni pairs at 3.33 Å and in all at 4.47 Å. The spins form alternating (001) layers, 2.7 Å apart.", "This is the lowest state found from ten collinear starts. The list's distances and energies, per Ni, are from rougher runs with fewer k-points, on the structure relaxed from parallel spins. With the full k-points, and relaxed only where that promised a gain, this state lies 1.6 meV per Ni below parallel spins. Relaxing this order promised next to no gain, so its structure is the one to which the parallel start relaxed. The list leaves out further states, from −0.3 up."]}}